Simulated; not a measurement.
{"formula": "AgCuF3", "space_group": "P-1", "property": "altermagnetism and spin splitting", "method": {"name": "r²SCAN", "program": "dft", "known_error": "Its classing of a given order agreed with a second analysis for all 137 antiferromagnets in our tests, so it is as sure as the calculated order and structure."}, "notes": ["The remaining notes are on the crystal's structure and ground state.", "r²SCAN can choose the wrong magnetic order, or give one to a crystal that really has none."], "caution": "The crystal's structure or ground state is in some doubt; see the notes after the results.", "values": {"is_altermagnet": false, "largest_spin_moment_within_a_sphere_μB": 0.74}, "structure": {"cell": {"a": 5.555, "b": 5.553, "c": 8.08, "alpha": 89.14, "beta": 89.39, "gamma": 85.64}, "sites": [["Ag", "2i", 0.0338, 0.503, 0.2502], ["Ag", "2i", 0.4649, 0.0121, 0.7503], ["Cu", "1a", 0, 0, 0], ["Cu", "1b", 0, 0, 0.5], ["Cu", "1e", 0.5, 0.5, 0], ["Cu", "1h", 0.5, 0.5, 0.5], ["F", "2i", 0.0268, 0.9228, 0.7276], ["F", "2i", 0.1866, 0.2673, 0.9648], ["F", "2i", 0.2336, 0.3127, 0.5354], ["F", "2i", 0.2858, 0.7868, 0.4514], ["F", "2i", 0.2922, 0.7917, 0.0443], ["F", "2i", 0.4946, 0.4202, 0.2278]], "relaxed_in": "r²SCAN", "starting_structure": "a calculated one from the Materials Project"}, "ground_state": {"method": "r²SCAN", "program": "dft", "energy_above_hull_meV_per_atom": 0, "magnetic_order": "antiferromagnetic"}, "notes_on_the_results": {"notes": ["In the calculated order, spins are opposed in all of the Cu1–Cu3 pairs at 3.78 Å and in all of the Cu2–Cu4 pairs at 3.78 Å. An element's sites are numbered as they come in the structure. The real crystal's pattern can be another.", "It isn't an altermagnet, since a translation takes one spin's atoms to the other's, which makes the two spins' bands the same at every k-point. None of the orders that were searched is one.", "The remaining notes are on the crystal's structure and ground state.", "Without a U, the gap in r²SCAN of a compound with moments on an open d shell can be several times too narrow."]}}